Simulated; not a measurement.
{"formula": "CaMn4P12", "space_group": "Im-3", "property": "electric field gradients and quadrupole couplings", "method": {"name": "r²SCAN", "program": "dft", "known_error": "In our tests on 74 crystals, none a known magnet or with a U, 83 quadrupole couplings lay typically 10% from the measured ones, but small ones can be far off, and in four salts with nearly degenerate d orbitals Fe's Mössbauer splittings were mostly 1.6 to 3 times too large."}, "notes": ["The gradients are for atoms at rest. Vzz is the tensor's principal value of largest size. A coupling is the size of eQVzz/h, for the isotope's tabulated quadrupole moment Q (Stone, IAEA, INDC(NDS)-0833, 2021).", "The gradients are those of the magnetic state, whose order, uneven filling of the orbitals or slight distortion can give a site a gradient or an asymmetry that the structure's symmetry forbids. Where it makes a site's atoms differ, the largest is given. An NQR line leaves out the hyperfine field of that order, which would split it.", "The remaining notes are on the crystal's structure and ground state.", "r²SCAN can give a metal moments that are too large, or that the real one lacks, and can choose the wrong order."], "caution": "Some of these results are doubtful; see the notes after them.", "values": {"sites": {"Ca": {"Vzz_1e21_V_per_m2": 0.0}, "Mn": {"Vzz_1e21_V_per_m2": -2.64, "asymmetry": 0.0, "Vzz_axis": "along ⟨111⟩", "isotope": "55Mn", "quadrupole_coupling_size_MHz": 21.1, "highest_NQR_line_MHz": 6.33}, "P": {"Vzz_1e21_V_per_m2": -6.61, "asymmetry": 0.7}}}, "structure": {"cell": {"a": 7.962}, "sites": [["Ca", "2a", 0, 0, 0], ["Mn", "8c", 0.25, 0.25, 0.25], ["P", "24g", 0, 0.1434, 0.3547]], "relaxed_in": "r²SCAN", "starting_structure": "a calculated one from the Alexandria database"}, "ground_state": {"method": "r²SCAN", "program": "dft", "energy_above_hull_meV_per_atom": 81, "magnetic_order": "ferromagnetic"}, "notes_on_the_results": {"notes": ["Among the atoms of Mn, Vzz lies along 4 different directions.", "By Löwdin's projections, Mn's d orbitals hold 5.89 electrons, and dxy + dx²−y² − (dxz + dyz)/2 − dz² is −0.26, with z along the axis of Vzz. These counts move charge from anions to cations, so they compare only between sites with like neighbours, and to about 0.03 electron. A positive imbalance makes Vzz more positive, but uneven p orbitals, which aren't counted, often outweigh it.", "At P, a coarser mesh of k-points may change the gradient by up to a quarter, or by 0.04 × 10²¹ V/m² where it is small."]}, "run_times": {"this_property": ["r²SCAN single point with electric field gradients, 2 runs (17 atoms, spin-polarised): 18 s (7×7×7 k-mesh) and 20 s (9×9×9 k-mesh) on 16 vCPUs.", "r²SCAN single point (17 atoms, 8×8×8 k-mesh, spin-polarised): 32 s on 16 vCPUs (Intel Xeon).", "Together these used 19 vCPU-minutes."]}}